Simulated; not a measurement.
{"formula": "BaNi3S3", "space_group": "P6_3/m", "property": "relaxed structure and formation energy", "method": {"name": "r²SCAN", "program": "dft", "known_error": "On magnetic metals in our tests, it missed measured formation enthalpies by 0.08 eV per atom and volumes by 2% on average. Its competing phases and elements may have used any of our builds. Put on one zero, their energies agreed within 0.13 meV per atom in nine of ten, but about one magnetic run in fifty ended in another state."}, "notes": ["A learned potential took the relaxation's first steps, and DFT finished it. No distortion of lower symmetry was looked for, except any that an order of spins or orbitals brings, so the crystal may be unstable against one.", "The hull is built from a list of measured and predicted phases of these elements, in the same method. Most of those were relaxed by a learned potential and then loosely by DFT, which in a few left the potential's cell as it was.", "In our tests the cohesive energies of 22 transition metals missed by 0.4 eV per atom on average, and a compound carries its elements' errors in proportion.", "The states at the Fermi level are averaged over about 0.1 eV.", "The formation energy is relative to bcc Ba, ferromagnetic fcc Ni and orthorhombic S₈.", "Our list of phases has no other structure of this formula, so none was compared.", "r²SCAN can give a metal moments that are too large, or that the real one lacks, and can choose the wrong order."], "caution": "Some of these results are doubtful; see the notes after them.", "values": {"formation_energy_eV_per_atom": -0.93, "energy_above_hull_meV_per_atom": 72, "cohesive_energy_eV_per_atom": 4.48, "band_gap_eV": 0.0, "states_at_fermi_level_per_eV_per_atom": 0.35, "unenhanced_sommerfeld_coefficient_mJ_per_K2_per_mol_of_atoms": 0.83, "density_g_per_cm3": 5.39, "volume_Å3_per_atom": 18.02, "magnetic_order": "antiferromagnetic", "kind_of_order_is_decided_in_this_method": false, "net_moment_μB_per_formula_unit": 0.0, "dimensions_of_bonding": 3, "is_polar": false, "nearest_neighbours_Å": {"Ni–S": 2.3, "Ba–S": 3.26}, "neighbours": {"Ba": "9 S (3 at 3.26 and 6 at 3.27 Å)", "Ni": "4 S (1 at 2.30, 2 at 2.32 and 1 at 2.33 Å) and 6 Ni (4 at 2.62 and 2 at 2.79 Å)", "S": "4 Ni (1 at 2.30, 2 at 2.32 and 1 at 2.33 Å) and 3 Ba (1 at 3.26 and 2 at 3.27 Å)"}, "shortest_distances_of_other_pairs_Å": {"Ba–Ni": 3.39}, "lowest_mixture_of_other_formulas": [{"formula": "Ni3S2", "space_group": "R32", "share_of_atoms": 0.714, "formation_energy_eV_per_atom": -0.432, "structure_is_from": "the Materials Project"}, {"formula": "BaS", "space_group": "Fm-3m", "share_of_atoms": 0.286, "formation_energy_eV_per_atom": -2.428, "structure_is_from": "the Materials Project"}], "energy_above_that_mixture_meV_per_atom": 72}, "structure": {"cell": {"a": 8.392, "c": 4.137}, "sites": [["Ba", "2c", "1/3", "2/3", 0.25], ["Ni", "6h", 0.0339, 0.2066, 0.25], ["S", "6h", 0.3418, 0.282, 0.25]], "relaxed_in": "r²SCAN", "before_relaxation": {"source": "a calculated one from the Alexandria database", "space_group": "P6_3/m", "cell": {"a": 8.36, "c": 4.219}, "sites": [["Ba", "2c", "1/3", "2/3", 0.25], ["Ni", "6h", 0.0374, 0.2117, 0.25], ["S", "6h", 0.3356, 0.2737, 0.25]]}}, "notes_on_the_results": {"notes": ["Through its 9 S, Ba shares faces with 2 Ba and 3 Ni, edges with 6 Ba and 6 Ni, and corners with 15 Ni. Through its 4 S, Ni shares a face with 1 Ba, edges with 2 Ba and 4 Ni, and corners with 5 Ba and 4 Ni (Ni–S–Ni 74 to 126°).", "The magnetic order is undecided, since the lowest states are too close to rank with confidence.", "Against the structure on which the magnetic orders were first compared, the lowest one's relaxation strains the crystal by up to 1.3% and shifts atoms by up to 0.06 Å."]}, "run_times": {"relaxation_and_ground_state": ["The learned potential PET-OMat, first guess at the structure, which DFT may not use (14 atoms): 7 s on 4 vCPUs (Intel Xeon).", "r²SCAN single point, 2 runs (14 atoms): 7 s (225 k-points, light settings) and 12 s (54 k-points, spin-polarised) on 4 vCPUs (AMD EPYC).", "r²SCAN single point, 18 runs (spin-polarised): from 8 s (14 atoms, 225 k-points, light settings) to 43 s (14 atoms, 432 k-points) on 16 vCPUs, summing to 6.5 min.", "r²SCAN relaxation, 3 runs (spin-polarised): from 13 s (14 atoms, 225 k-points, 4 steps) to 46 s (28 atoms, 5×5×5 k-mesh, 5 steps) on 16 vCPUs (AMD EPYC), summing to 98 s.", "r²SCAN single point (14 atoms, 225 k-points, spin-polarised, light settings): 4.1 min on 16 vCPUs (AMD EPYC).", "r²SCAN single point with band energies (14 atoms, 432 k-points, bands at 120 k-points, spin-polarised): 50 s on 16 vCPUs (AMD EPYC).", "Together these used 3.5 vCPU-hours."]}}